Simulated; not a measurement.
{"formula": "MoMn4Ir", "space_group": "F-43m", "property": "a calculation that gave no result", "of": {"calculation": "magnetocrystalline anisotropy", "settings": {"functional": "r2SCAN", "self-consistent": false}}, "method": {"name": "magnetocrystalline anisotropy, for the crystal as relaxed in r²SCAN", "program": "dft"}, "notes": ["The remaining notes are on the crystal's structure and ground state.", "r²SCAN can give a metal moments that are too large, or that the real one lacks, and can choose the wrong order."], "caution": "The crystal's structure or ground state is in some doubt; see the notes after the results.", "structure": {"cell": {"a": 6.738}, "sites": [["Mo", "4a", 0, 0, 0], ["Mn", "16e", 0.6244, 0.6244, 0.6244], ["Ir", "4c", 0.25, 0.25, 0.25]], "relaxed_in": "r²SCAN", "starting_structure": "a calculated one from the Alexandria database"}, "ground_state": {"method": "r²SCAN", "program": "dft", "energy_above_hull_meV_per_atom": 284, "magnetic_order": "antiferromagnetic"}, "notes_on_the_results": {"notes": ["The anisotropy is not settled, since the spins' response to spin–orbit coupling comes out unstable. An unstable response may be the method's fault, or the calculated collinear order may be no minimum.", "The remaining notes are on the crystal's structure and ground state.", "In its magnetic order, a distortion strains the crystal by up to 1.2% and shifts atoms by up to 0.01 Å, which is averaged out in the structure that is given."]}, "run_times": {"this_calculation": ["r²SCAN single point with force-theorem magnetic anisotropy, stopped by an error, 3 runs (6 atoms, 8×8×8 k-mesh, spin-polarised): 39 to 62 s each on 16 vCPUs (AMD EPYC), summing to 2.4 min."]}}